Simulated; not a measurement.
{"formula": "BaCa19", "space_group": "P4/mmm", "property": "electric field gradients and quadrupole couplings", "method": {"name": "r²SCAN", "program": "dft", "known_error": "In our tests on 74 crystals, 83 quadrupole couplings of various elements lay typically 10% from the measured ones, and within 25% four times in five, though small ones can be far off."}, "notes": ["The gradients are for atoms at rest. Vzz is the tensor's principal value of largest size. A coupling is the size of eQVzz/h, for the isotope's tabulated quadrupole moment Q (Stone, IAEA, INDC(NDS)-0833, 2021). A site's number counts its element's sites in the structure's order."], "caution": "Some of these results are doubtful; see the notes after them.", "values": {"sites": {"Ba": {"Vzz_1e21_V_per_m2": 0.52, "asymmetry": 0.0, "Vzz_axis": "along c", "isotope": "137Ba", "quadrupole_coupling_size_MHz": 2.97, "highest_NQR_line_MHz": 1.48}, "Ca1": {"Vzz_1e21_V_per_m2": -1.31, "asymmetry": 0.0, "isotope": "43Ca", "quadrupole_coupling_size_MHz": 1.29, "highest_NQR_line_MHz": 0.277}, "Ca2": {"Vzz_1e21_V_per_m2": 0.01}, "Ca3": {"Vzz_1e21_V_per_m2": -0.1, "asymmetry": 0.0, "isotope": "43Ca", "quadrupole_coupling_size_MHz": 0.099, "highest_NQR_line_MHz": 0.021}, "Ca4": {"Vzz_1e21_V_per_m2": -0.03}, "Ca5": {"Vzz_1e21_V_per_m2": 0.24, "asymmetry": 0.0, "isotope": "43Ca", "quadrupole_coupling_size_MHz": 0.232, "highest_NQR_line_MHz": 0.05}, "Ca6": {"Vzz_1e21_V_per_m2": -0.02}, "Ca7": {"Vzz_1e21_V_per_m2": -0.09, "asymmetry": 0.8, "isotope": "43Ca", "quadrupole_coupling_size_MHz": 0.084, "highest_NQR_line_MHz": 0.017}, "Ca8": {"Vzz_1e21_V_per_m2": -0.05, "asymmetry": 0.52, "isotope": "43Ca", "quadrupole_coupling_size_MHz": 0.045, "highest_NQR_line_MHz": 0.009}}}, "structure": {"cell": {"a": 5.615, "c": 28.013}, "sites": [["Ba", "1a", 0, 0, 0], ["Ca", "1c", 0.5, 0.5, 0], ["Ca", "2e", 0, 0.5, 0.5], ["Ca", "2g", 0, 0, 0.2052], ["Ca", "2g", 0, 0, 0.4017], ["Ca", "2h", 0.5, 0.5, 0.2058], ["Ca", "2h", 0.5, 0.5, 0.4017], ["Ca", "4i", 0, 0.5, 0.1074], ["Ca", "4i", 0, 0.5, 0.3036]], "relaxed_in": "r²SCAN", "starting_structure": "a guess, made by putting other elements into another crystal's structure, and relaxing or resizing it with learned potentials"}, "ground_state": {"method": "r²SCAN", "program": "dft", "energy_above_hull_meV_per_atom": 9, "magnetic_order": "none"}, "notes_on_the_results": {"notes": ["At Ba, a coarser mesh of k-points changes the gradient by 8%.", "At Ca1, Ca2, Ca3, Ca4, Ca5, Ca6, Ca7 and Ca8, a coarser mesh of k-points may change the gradient by up to a quarter, or by 0.04 × 10²¹ V/m² where it is small.", "At Ca2 the asymmetry comes out as 0.26, and 43Ca's coupling and highest NQR line as 0.014 and 0.003 MHz. Only Vzz is given as a value, and it shows only that the gradient is near zero, since in a metal so small a one may be mostly the k-mesh's noise.", "At Ca4 the asymmetry comes out as 0.00, and 43Ca's coupling and highest NQR line as 0.031 and 0.007 MHz. Only Vzz is given as a value, and it shows only that the gradient is near zero, since in a metal so small a one may be mostly the k-mesh's noise.", "At Ca6 the asymmetry comes out as 0.00, and 43Ca's coupling and highest NQR line as 0.024 and 0.005 MHz. Only Vzz is given as a value, and it shows only that the gradient is near zero, since in a metal so small a one may be mostly the k-mesh's noise.", "Where the asymmetry is near 1, Vzz's sign and axis say little."]}, "run_times": {"this_property": ["r²SCAN single point with electric field gradients, 2 runs (20 atoms): 18 s (98 k-points) and 28 s (256 k-points) on 16 vCPUs (AMD EPYC)."]}}